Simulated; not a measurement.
{"formula": "ScBO3", "space_group": "R-3c", "property": "point defect", "of": {"defect": "Zr on Sc's site"}, "method": {"name": "HSE06 supercell at one k-point, with the atoms held where r²SCAN left them after a search in PBEsol, and corrected for its size", "program": "VASP 6.6.1, with our DFT code for the band gap and the permittivities, and pydefect 0.10.1 for the correction", "known_error": "Twenty donors' levels were 0.13 eV from measured ones on average, but the eight deeper than 0.1 eV were 0.3 off and the worst 1.2."}, "notes": ["Charges from +1 to −1 were calculated, in a supercell of 80 atoms whose images lie 9.5 Å apart. There, at one mean-value k-point, away from Γ, VASP relaxed eight defect structures with PBEsol, and then, with r²SCAN, the best at each charge that the defect held. A relaxation stops, often at its first step in the second functional, once it is predicted to gain under 4 meV more in the first or 8 meV in the second, and that gain is counted. One that runs out of steps may have up to 50 meV left. The size correction (after Kumagai and Oba) uses a static permittivity of 12.6 to 13.4 by axis.", "Only the nearest neighbours are listed, so longer bonds may be left out.", "The remaining notes are on the crystal's structure and ground state.", "The gap in r²SCAN is typically 20 to 30% too narrow, by our tests."], "caution": "Some of these results are doubtful; see the notes after them.", "values": {"host_band_gap_eV": 6.3, "stable_charges": [1, 0], "transition_levels": [{"charges": "+1/0", "above_valence_band_eV": 5.35, "below_conduction_band_eV": 0.95}]}, "structure": {"cell": {"a": 4.763, "c": 15.302}, "sites": [["Sc", "6b", 0, 0, 0], ["B", "6a", 0, 0, 0.25], ["O", "18e", 0.2893, 0, 0.25]], "relaxed_in": "r²SCAN", "starting_structure": "a measured one from the Crystallography Open Database"}, "ground_state": {"method": "r²SCAN", "program": "our DFT code", "energy_above_hull_meV_per_atom": 0, "magnetic_order": "none"}, "notes_on_the_results": {"notes": ["VASP then ran HSE06 on three of the defect's structures and on the perfect cell, with the atoms held. Those are the states that were stable in r²SCAN or might become so, and the hybrid hasn't tested any other charge. The valence-band top is the perfect cell's highest level, moved by r²SCAN's step from its k-point to the true top, and the gap of 6.3 eV is HSE06's by our DFT code.", "As the Fermi level rises through the gap, the defect's charge goes from +1 to 0. (+1/0) lies 5.35 eV above the valence-band top and 0.95 eV below the conduction-band bottom. No negative state was found to be stable in the gap (though the crossing (0/−1) lies only 0.19 eV inside the conduction band).", "Counting from the valence-band top, the study from r²SCAN's energies, in the same gap, has (+1/0) at 5.32 eV.", "At a charge of +1, it has 6 O at 2.11 Å, where Sc had 6 O at 2.13 Å. At a charge of 0, with one unpaired electron and 88% of the atoms' spin on one Zr, it has 6 O at 2.16 to 2.19 Å, where Sc had 6 O at 2.13 Å.", "Where Zr has a partly filled d or f shell, its levels are less sure, since its structures and spins are r²SCAN's, and a hybrid too can misplace such a shell. At a charge of −1 the extra electrons spread widely from each of the search's usual starting structures that settled in PBEsol, whose conduction band lies too low. So three distorted starting structures were relaxed again at a k-point where that band lies 0.09 eV higher. None gave a settled structure with those electrons localised in the gap. A DX centre isn't ruled out.", "HSE06 often makes so wide a gap too narrow, by a few tenths of an eV or, in the widest, by over 2 eV, so levels may lie further from one edge or both than is given, and one just inside the true gap may be missed."]}, "run_times": {"this_property": ["Our DFT code, r²SCAN single point (10 atoms, 108 k-points): 5 s on 4 vCPUs (AMD EPYC).", "Our DFT code, HSE06 single point with band energies (10 atoms, 4×4×4 k-mesh, bands at 1 k-point): 11 s on 16 vCPUs (AMD EPYC).", "Our DFT code, r²SCAN single point with band energies (10 atoms, 196 k-points, bands at 4 k-points): 7 s on 4 vCPUs (AMD EPYC).", "Our DFT code, r²SCAN DFPT Γ-point phonons, permittivity and Born charges with their ground state (10 atoms, 108 k-points, further k-points of its own for the field's response): 11 s on 16 vCPUs (AMD EPYC).", "pydefect, finite-size charge corrections, 10 runs: 2 to 5 s each on 4 vCPUs, summing to 28 s.", "Its runs, timed or not, include those on the perfect crystal, and the semilocal search for the defect's structures."]}}